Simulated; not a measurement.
{"series": "Atoms on a site of Mo, in monolayer MoS₂ under 2% biaxial tension", "what_changes": "what is put in", "about": "These values are gathered from the members' own records, and the series may have further members that aren't given here. A pair of members is compared in the methods that have both. The methods disagree on it if two put it in opposite orders, each by more than any stated margin, and it's otherwise too close to tell if one is within that margin. Signs are counted likewise. A percentage is null where the mean size is within the margin. Agreement between methods doesn't show that they're right.", "quantities": [{"quantity": "the neutral defect's formation energy, with every element from its own phase, in eV", "methods_and_checks": ["Plane-wave DFT, of single defects or pairs in free-standing monolayers, in cells of 72 to 252 sites at Γ, with no spin–orbit coupling. Each charge's lowest shape and spin was searched for, and charged cells are corrected to a lone defect. HSE06, r²SCAN+rVV10 and rev-vdW-DF2 are relaxed on their own lattices. The screened hybrid, whose exact exchange follows the sheet's screening, is a single point on HSE06's structure. X_Y is X on a site of Y, v a vacancy, ad an adatom and i an interstitial. The levels missed their lab check, by about 15% of the gap against 12 that were measured on substrates, and ordered those no better than chance. HSE06's type of doping was right in 24 of 26 cases. No formation energy was checked against a measurement."], "members": [{"member": "v_Mo", "HSE06": 7.51, "r²SCAN+rVV10": 7.11, "rev-vdW-DF2": 6.87}, {"member": "S_Mo", "HSE06": 6.62, "r²SCAN+rVV10": 6.01, "rev-vdW-DF2": 5.63}, {"member": "Ti_Mo", "HSE06": -0.35, "r²SCAN+rVV10": -0.6, "rev-vdW-DF2": -0.41}, {"member": "V_Mo", "note": "Its reservoir is a metal that HSE06 suits poorly.", "HSE06": 0.18, "r²SCAN+rVV10": 0.09, "rev-vdW-DF2": 0.19}, {"member": "Cr_Mo", "note": "Its reservoir is a metal that HSE06 suits poorly.", "HSE06": 1.82, "r²SCAN+rVV10": 1.22, "rev-vdW-DF2": 0.9}, {"member": "Fe_Mo", "note": "Its reservoir is a metal that HSE06 suits poorly.", "HSE06": 3.51, "r²SCAN+rVV10": 3.52, "rev-vdW-DF2": 3.0}, {"member": "Co_Mo", "note": "Its reservoir is a metal that HSE06 suits poorly.", "HSE06": 4.25, "r²SCAN+rVV10": 4.12, "rev-vdW-DF2": 3.98}, {"member": "Ni_Mo", "note": "Its reservoir is a metal that HSE06 suits poorly.", "HSE06": 4.74, "r²SCAN+rVV10": 4.42, "rev-vdW-DF2": 4.36}, {"member": "Y_Mo", "HSE06": 0.4, "r²SCAN+rVV10": -0.01, "rev-vdW-DF2": 0.24}, {"member": "Zr_Mo", "HSE06": -0.8, "r²SCAN+rVV10": -1.08, "rev-vdW-DF2": -0.83}, {"member": "Nb_Mo", "HSE06": -0.64, "r²SCAN+rVV10": -0.73, "rev-vdW-DF2": -0.54}, {"member": "Ru_Mo", "note": "Its reservoir is a metal that HSE06 suits poorly.", "HSE06": 2.71, "r²SCAN+rVV10": 2.91, "rev-vdW-DF2": 2.84}, {"member": "Sn_Mo", "HSE06": 4.94, "r²SCAN+rVV10": 4.58, "rev-vdW-DF2": 4.71}, {"member": "Hf_Mo", "HSE06": -0.68, "r²SCAN+rVV10": -0.97, "rev-vdW-DF2": -0.71}, {"member": "Ta_Mo", "HSE06": -0.63, "r²SCAN+rVV10": -0.68, "rev-vdW-DF2": -0.51}, {"member": "W_Mo", "HSE06": 0.14, "r²SCAN+rVV10": 0.21, "rev-vdW-DF2": 0.16}, {"member": "Re_Mo", "note": "Its reservoir is a metal that HSE06 suits poorly. The defect overlaps its images, so this value depends on the cell's size. In r²SCAN+rVV10 it moves by +0.16 eV from Γ to the zone's boundary.", "HSE06": 1.76, "r²SCAN+rVV10": 1.79, "rev-vdW-DF2": 1.76}], "agreement": {"margin": 0.1, "all methods": {"on_each_member's_sign": {"agree": 15, "disagree": 0, "too_close_to_tell": 2}, "on_each_pair's_order": {"agree": 128, "disagree": 1, "too_close_to_tell": 7}}, "r²SCAN+rVV10 against HSE06": {"on_each_member's_sign": {"agree": 15, "disagree": 0, "too_close_to_tell": 2}, "on_each_pair's_order": {"agree": 128, "disagree": 1, "too_close_to_tell": 7}, "mean_difference": -0.21, "mean_absolute_difference_as_percent_of_the_mean_size": 10.1, "mean_absolute_difference_in_changes_between_members_as_percent_of_their_mean_size": 8.6}, "rev-vdW-DF2 against HSE06": {"on_each_member's_sign": {"agree": 17, "disagree": 0}, "on_each_pair's_order": {"agree": 128, "disagree": 0, "too_close_to_tell": 8}, "mean_difference": -0.226, "mean_absolute_difference_as_percent_of_the_mean_size": 11.0, "mean_absolute_difference_in_changes_between_members_as_percent_of_their_mean_size": 12.3}}}, {"quantity": "the (+1/0) level, in eV above the middle of each method's own gap", "methods_and_checks": ["Plane-wave DFT, of single defects or pairs in free-standing monolayers, in cells of 72 to 252 sites at Γ, with no spin–orbit coupling. Each charge's lowest shape and spin was searched for, and charged cells are corrected to a lone defect. HSE06, r²SCAN+rVV10 and rev-vdW-DF2 are relaxed on their own lattices. The screened hybrid, whose exact exchange follows the sheet's screening, is a single point on HSE06's structure. X_Y is X on a site of Y, v a vacancy, ad an adatom and i an interstitial. The levels missed their lab check, by about 15% of the gap against 12 that were measured on substrates, and ordered those no better than chance. HSE06's type of doping was right in 24 of 26 cases. No formation energy was checked against a measurement."], "members": [{"member": "v_Mo", "note": "HSE06's gap is 1.75 eV. At the charge +1, r²SCAN+rVV10 has another shape or spin than HSE06, and rev-vdW-DF2 starts from that.", "HSE06": -0.81, "screened hybrid": -1.01, "r²SCAN+rVV10": -0.96, "rev-vdW-DF2": -0.94}, {"member": "S_Mo", "note": "HSE06's gap is 1.75 eV.", "HSE06": -0.79, "screened hybrid": -0.81, "r²SCAN+rVV10": -0.86, "rev-vdW-DF2": -0.89}, {"member": "Ti_Mo", "note": "HSE06's gap is 1.75 eV.", "HSE06": -1.04, "screened hybrid": -1.05}, {"member": "V_Mo", "note": "HSE06's gap is 1.75 eV. At the charge +1 the carrier is lower when spread over the cell in HSE06, where a higher state that holds it is counted.", "HSE06": -1.18, "screened hybrid": -1.11, "r²SCAN+rVV10": -0.93, "rev-vdW-DF2": -0.92}, {"member": "Cr_Mo", "note": "HSE06's gap is 1.75 eV.", "HSE06": -1.09, "screened hybrid": -1.06}, {"member": "Fe_Mo", "note": "HSE06's gap is 1.75 eV.", "HSE06": -0.94, "screened hybrid": -0.71, "r²SCAN+rVV10": -0.55, "rev-vdW-DF2": -0.44}, {"member": "Co_Mo", "note": "HSE06's gap is 1.75 eV.", "HSE06": -0.71, "screened hybrid": -0.67, "r²SCAN+rVV10": -0.64, "rev-vdW-DF2": -0.48}, {"member": "Ni_Mo", "note": "HSE06's gap is 1.75 eV.", "HSE06": -0.73, "screened hybrid": -0.72, "r²SCAN+rVV10": -0.72, "rev-vdW-DF2": -0.69}, {"member": "Y_Mo", "note": "HSE06's gap is 1.75 eV.", "HSE06": -1.04, "screened hybrid": -1.04, "r²SCAN+rVV10": -1.01, "rev-vdW-DF2": -0.99}, {"member": "Zr_Mo", "note": "HSE06's gap is 1.75 eV.", "HSE06": -1.07, "screened hybrid": -1.08}, {"member": "Nb_Mo", "note": "HSE06's gap is 1.75 eV.", "HSE06": -1.13, "screened hybrid": -1.09, "r²SCAN+rVV10": -0.92, "rev-vdW-DF2": -0.93}, {"member": "Ru_Mo", "note": "HSE06's gap is 1.75 eV.", "HSE06": -0.22, "screened hybrid": -0.16, "r²SCAN+rVV10": -0.2, "rev-vdW-DF2": -0.24}, {"member": "Sn_Mo", "note": "HSE06's gap is 1.75 eV.", "HSE06": -0.68, "screened hybrid": -0.68, "r²SCAN+rVV10": -0.71, "rev-vdW-DF2": -0.75}, {"member": "Hf_Mo", "note": "HSE06's gap is 1.75 eV.", "HSE06": -1.04, "screened hybrid": -1.06}, {"member": "Ta_Mo", "note": "HSE06's gap is 1.75 eV.", "HSE06": -1.12, "screened hybrid": -1.08, "r²SCAN+rVV10": -0.92, "rev-vdW-DF2": -0.92}, {"member": "W_Mo", "note": "No such level was found in or near the gap."}, {"member": "Re_Mo", "note": "HSE06's gap is 1.75 eV. The defect overlaps its images, so this value depends on the cell's size. In r²SCAN+rVV10 it moves by +0.16 eV from Γ to the zone's boundary.", "HSE06": 0.29, "screened hybrid": 0.29, "r²SCAN+rVV10": 0.15, "rev-vdW-DF2": 0.18}], "agreement": {"margin": 0.1, "all methods": {"on_each_member's_sign": {"agree": 16, "disagree": 0}, "on_each_pair's_order": {"agree": 64, "disagree": 4, "too_close_to_tell": 52}}, "screened hybrid against HSE06": {"on_each_member's_sign": {"agree": 16, "disagree": 0}, "on_each_pair's_order": {"agree": 68, "disagree": 1, "too_close_to_tell": 51}, "mean_difference": 0.0162, "mean_absolute_difference_as_percent_of_the_mean_size": 5.6, "mean_absolute_difference_in_changes_between_members_as_percent_of_their_mean_size": 20.6}, "r²SCAN+rVV10 against HSE06": {"on_each_member's_sign": {"agree": 12, "disagree": 0}, "on_each_pair's_order": {"agree": 39, "disagree": 4, "too_close_to_tell": 23}, "mean_difference": 0.0658, "mean_absolute_difference_as_percent_of_the_mean_size": 16.3, "mean_absolute_difference_in_changes_between_members_as_percent_of_their_mean_size": 42.9}, "rev-vdW-DF2 against HSE06": {"on_each_member's_sign": {"agree": 12, "disagree": 0}, "on_each_pair's_order": {"agree": 38, "disagree": 4, "too_close_to_tell": 24}, "mean_difference": 0.0875, "mean_absolute_difference_as_percent_of_the_mean_size": 19.8, "mean_absolute_difference_in_changes_between_members_as_percent_of_their_mean_size": 49.1}}}, {"quantity": "the (0/-1) level, in eV above the middle of each method's own gap", "methods_and_checks": ["Plane-wave DFT, of single defects or pairs in free-standing monolayers, in cells of 72 to 252 sites at Γ, with no spin–orbit coupling. Each charge's lowest shape and spin was searched for, and charged cells are corrected to a lone defect. HSE06, r²SCAN+rVV10 and rev-vdW-DF2 are relaxed on their own lattices. The screened hybrid, whose exact exchange follows the sheet's screening, is a single point on HSE06's structure. X_Y is X on a site of Y, v a vacancy, ad an adatom and i an interstitial. The levels missed their lab check, by about 15% of the gap against 12 that were measured on substrates, and ordered those no better than chance. HSE06's type of doping was right in 24 of 26 cases. No formation energy was checked against a measurement."], "members": [{"member": "v_Mo", "note": "HSE06's gap is 1.75 eV.", "HSE06": 0.07, "screened hybrid": 0.05, "r²SCAN+rVV10": 0.02, "rev-vdW-DF2": 0.05}, {"member": "S_Mo", "note": "HSE06's gap is 1.75 eV.", "HSE06": 0.53, "screened hybrid": 0.53, "r²SCAN+rVV10": 0.54, "rev-vdW-DF2": 0.57}, {"member": "Ti_Mo", "note": "HSE06's gap is 1.75 eV.", "HSE06": -0.09, "screened hybrid": -0.1, "r²SCAN+rVV10": -0.06, "rev-vdW-DF2": -0.05}, {"member": "V_Mo", "note": "HSE06's gap is 1.75 eV.", "HSE06": -0.17, "screened hybrid": -0.18, "r²SCAN+rVV10": -0.12, "rev-vdW-DF2": -0.15}, {"member": "Cr_Mo", "note": "HSE06's gap is 1.75 eV.", "HSE06": 0.62, "screened hybrid": 0.68, "r²SCAN+rVV10": 0.66, "rev-vdW-DF2": 0.83}, {"member": "Fe_Mo", "note": "HSE06's gap is 1.75 eV.", "HSE06": 0.34, "screened hybrid": 0.35, "r²SCAN+rVV10": 0.38, "rev-vdW-DF2": 0.67}, {"member": "Co_Mo", "note": "HSE06's gap is 1.75 eV.", "HSE06": 0.23, "screened hybrid": 0.27, "r²SCAN+rVV10": 0.3, "rev-vdW-DF2": 0.41}, {"member": "Ni_Mo", "note": "HSE06's gap is 1.75 eV. At the charge -1, r²SCAN+rVV10 has another shape or spin than HSE06, and rev-vdW-DF2 starts from that.", "HSE06": 0.26, "screened hybrid": 0.4, "r²SCAN+rVV10": 0.34, "rev-vdW-DF2": 0.35}, {"member": "Y_Mo", "note": "HSE06's gap is 1.75 eV.", "HSE06": -0.07, "screened hybrid": -0.11, "r²SCAN+rVV10": -0.17, "rev-vdW-DF2": -0.21}, {"member": "Zr_Mo", "note": "HSE06's gap is 1.75 eV.", "HSE06": -0.12, "screened hybrid": -0.12, "r²SCAN+rVV10": -0.06, "rev-vdW-DF2": -0.05}, {"member": "Nb_Mo", "note": "HSE06's gap is 1.75 eV.", "HSE06": -0.27, "screened hybrid": -0.25, "r²SCAN+rVV10": -0.16, "rev-vdW-DF2": -0.18}, {"member": "Ru_Mo", "note": "HSE06's gap is 1.75 eV.", "HSE06": 0.88, "screened hybrid": 0.89, "r²SCAN+rVV10": 0.79, "rev-vdW-DF2": 0.84}, {"member": "Sn_Mo", "note": "HSE06's gap is 1.75 eV.", "HSE06": 0.14, "screened hybrid": 0.14, "r²SCAN+rVV10": 0.09, "rev-vdW-DF2": 0.03}, {"member": "Hf_Mo", "note": "HSE06's gap is 1.75 eV.", "HSE06": -0.1, "screened hybrid": -0.11, "r²SCAN+rVV10": -0.07, "rev-vdW-DF2": -0.05}, {"member": "Ta_Mo", "note": "HSE06's gap is 1.75 eV.", "HSE06": -0.27, "screened hybrid": -0.25, "r²SCAN+rVV10": -0.16, "rev-vdW-DF2": -0.18}, {"member": "W_Mo", "note": "No such level was found in or near the gap."}, {"member": "Re_Mo", "note": "No such level was found in or near the gap."}], "agreement": {"margin": 0.1, "all methods": {"on_each_member's_sign": {"agree": 9, "disagree": 0, "too_close_to_tell": 6}, "on_each_pair's_order": {"agree": 70, "disagree": 0, "too_close_to_tell": 35}}, "screened hybrid against HSE06": {"on_each_member's_sign": {"agree": 11, "disagree": 0, "too_close_to_tell": 4}, "on_each_pair's_order": {"agree": 86, "disagree": 0, "too_close_to_tell": 19}, "mean_difference": 0.014, "mean_absolute_difference_as_percent_of_the_mean_size": 9.4, "mean_absolute_difference_in_changes_between_members_as_percent_of_their_mean_size": 10.8}, "r²SCAN+rVV10 against HSE06": {"on_each_member's_sign": {"agree": 9, "disagree": 0, "too_close_to_tell": 6}, "on_each_pair's_order": {"agree": 75, "disagree": 0, "too_close_to_tell": 30}, "mean_difference": 0.0227, "mean_absolute_difference_as_percent_of_the_mean_size": 22.1, "mean_absolute_difference_in_changes_between_members_as_percent_of_their_mean_size": 19.4}, "rev-vdW-DF2 against HSE06": {"on_each_member's_sign": {"agree": 9, "disagree": 0, "too_close_to_tell": 6}, "on_each_pair's_order": {"agree": 77, "disagree": 0, "too_close_to_tell": 28}, "mean_difference": 0.06, "mean_absolute_difference_as_percent_of_the_mean_size": 36.5, "mean_absolute_difference_in_changes_between_members_as_percent_of_their_mean_size": 34.3}}}]}